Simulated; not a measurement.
{"formula": "Mo2RhIr", "space_group": "Pmm2", "property": "electric field gradients and quadrupole couplings", "method": {"name": "r²SCAN", "program": "dft", "known_error": "These runs use's own PAW data, which differ from the ground state's."}, "notes": ["The gradients are for atoms at rest. Vzz is the tensor's principal value of largest size. A coupling is the size of eQVzz/h, for the isotope's tabulated quadrupole moment Q (Stone, IAEA, INDC(NDS)-0833, 2021). A site's number counts its element's sites in the structure's order.", "Spin–orbit coupling is left out, which can move the gradients at and beside Ir. In our tests it moved some heavy elements' by next to nothing, and Bi's in Bi₂Se₃ by over half."], "caution": "Some of these results are doubtful; see the notes after them.", "values": {"sites": {"Mo1": {"Vzz_1e21_V_per_m2": -7.09, "asymmetry": 0.45, "isotope": "95Mo", "quadrupole_coupling_size_MHz": 3.77, "highest_NQR_line_MHz": 1.09}, "Mo2": {"Vzz_1e21_V_per_m2": -2.89, "asymmetry": 0.47, "isotope": "95Mo", "quadrupole_coupling_size_MHz": 1.54, "highest_NQR_line_MHz": 0.443}, "Rh": {"Vzz_1e21_V_per_m2": 2.93, "asymmetry": 0.72}, "Ir": {"Vzz_1e21_V_per_m2": -3.56, "asymmetry": 0.66, "Vzz_axis": "along b", "isotope": "191Ir", "quadrupole_coupling_size_MHz": 70.2, "highest_NQR_line_MHz": 37.6}}}, "structure": {"cell": {"a": 2.748, "b": 4.421, "c": 4.81}, "sites": [["Mo", "1a", 0, 0, 0], ["Mo", "1b", 0, 0.5, 0.3425], ["Rh", "1c", 0.5, 0, 0.4944], ["Ir", "1d", 0.5, 0.5, 0.8442]], "relaxed_in": "r²SCAN", "starting_structure": "a calculated one from the Open Quantum Materials Database"}, "ground_state": {"method": "r²SCAN", "program": "dft", "energy_above_hull_meV_per_atom": 0, "magnetic_order": "none"}, "notes_on_the_results": {"notes": ["By Löwdin's projections in the DFT code, Ir's d orbitals hold 7.84 electrons, and dxy + dx²−y² − (dxz + dyz)/2 − dz² is 0.00, with z along the axis of Vzz. These counts move charge from anions to cations, so they compare only between sites with like neighbours, and to about 0.03 electron. A positive imbalance makes Vzz more positive, but uneven p orbitals, which aren't counted, often outweigh it.", "The gradient at Ir is less sure than the known error says.", "At Mo1, Mo2 and Rh, a coarser mesh of k-points may change the gradient by up to a quarter, or by 0.04 × 10²¹ V/m² where it is small."]}, "run_times": {"this_property": ["r²SCAN single point with electric field gradients (4 atoms, 16,704 k-points): 1.9 min on 16 vCPUs (Intel Xeon).", "r²SCAN single point with electric field gradients on a coarser k-mesh as a check (4 atoms, 6,552 k-points): 67 s on 4 vCPUs (Intel Xeon).", "r²SCAN single point (4 atoms, 3,520 k-points): 49 s on 4 vCPUs (AMD EPYC).", "Together these used 38 vCPU-minutes."]}}